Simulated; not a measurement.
{"formula": "Rb2Cd3SnP4", "space_group": "Cm", "property": "Mössbauer parameters", "of": {"nucleus": "119Sn"}, "method": {"name": "r²SCAN+rVV10", "program": "dft", "known_error": "In our tests its isomer shifts missed 27 measured ones by 0.12 mm/s on average, and its splittings were typically a quarter off, and too large for tin(II)."}, "notes": ["The parameters are for atoms at rest. Velocities are for the γ ray of 23.87 keV. The splitting has the sign of eQVzz, for the excited level's tabulated quadrupole moment Q of −132 mb (Stone, IAEA, INDC(NDS)-0833, 2021).", "The isomer shift is against CaSnO₃ or SnO₂, from the density at the nucleus by a straight line that is fitted to the measured shifts of 27 sites. How well it ranks similar crystals hasn't been tested.", "Spin–orbit coupling is left out, which can move the gradients at and beside Sn. In our tests it moved some heavy elements' by next to nothing, and Bi's in Bi₂Se₃ by over half."], "caution": "The crystal's structure or ground state is in some doubt; see the notes after the results.", "structure": {"cell": {"a": 18.209, "b": 4.311, "c": 7.486, "beta": 114.27}, "sites": [["Rb", "2a", 0, 0, 0], ["Rb", "2a", 0.4976, 0, 0.4824], ["Cd", "2a", 0.1726, 0, 0.5128], ["Cd", "2a", 0.2978, 0, 0.9695], ["Cd", "2a", 0.6725, 0, 0.9847], ["Sn", "2a", 0.8077, 0, 0.4546], ["P", "2a", 0.1323, 0, 0.7943], ["P", "2a", 0.3547, 0, 0.6788], ["P", "2a", 0.6541, 0, 0.3111], ["P", "2a", 0.8559, 0, 0.1817]], "relaxed_in": "r²SCAN+rVV10", "starting_structure": "a calculated one, made by putting other elements into a structure from the Materials Project or the Crystallography Open Database and relaxing it with the learned potential PET-OMat"}, "values": {"sites": {"Sn": {"isomer_shift_mm_per_s": 1.69, "quadrupole_splitting_mm_per_s": 0.66, "Vzz_1e21_V_per_m2": -7.24, "asymmetry": 0.76, "Vzz_axis": "at 29° to its shortest bond (to P)"}}}, "ground_state": {"method": "r²SCAN+rVV10", "program": "dft", "energy_above_hull_meV_per_atom": 1, "magnetic_order": "none"}, "notes_on_the_results": {"notes": ["By Löwdin's projections, Sn's valence shell holds 1.30 s and 2.27 p electrons, of which the p orbital along the axis of Vzz holds 0.77 electrons, and the two across it 0.75 each on average. These counts move charge from anions to cations, so they compare only between sites with like neighbours, and to about 0.03 electron. In our tests an imbalance of under 0.2 electron followed the gradient poorly. In a few test crystals an s electron was worth about +3.6 mm/s of shift, and a p electron −0.4.", "The remaining notes are on the crystal's structure and ground state.", "The ground state's bands, in r²SCAN+rVV10, touch or overlap only slightly, and that functional can close a real gap."]}, "run_times": {"this_property": ["r²SCAN+rVV10 single point with electric field gradients, 2 runs (10 atoms): 33 s (800 k-points) and 93 s (1,600 k-points) on 16 vCPUs (Intel Xeon).", "r²SCAN+rVV10 single point (10 atoms, 405 k-points): 31 s on 16 vCPUs (Intel Xeon).", "Together these used 42 vCPU-minutes."]}}